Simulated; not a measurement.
{"formula": "TaFeRu2", "space_group": "Fm-3m", "property": "phonon-limited electrical resistivity", "method": {"name": "Harmonic phonons and their coupling to each spin's electrons by linear response in PBEsol, without spin–orbit coupling, and then the Boltzmann equation with the spins held in the ground state's order, whose result our own script scales to the converged plasma energies", "program": "dft", "known_error": "It leaves out magnons and disorder of the spins, and in our tests it gave 0.24 to 0.79 times the measured resistivities of seven magnets that are ordered at 300 K, and Fe's current a polarisation of 21%, against 77% measured in a film (arXiv:2412.20531)."}, "notes": ["Fe and Ru are ordered here on sites with like surroundings, over which a real sample may mix them at random. The resistivity is the ordered model's. Scattering by disorder is left out, and can far outweigh the phonons', so the disordered alloy's may be many times higher.", "The mesh of phonons stands for a supercell 13 Å wide.", "The current is shared between the spins by Ziman's formula, as if only phonons scattered, and no collision flipped a spin.", "Magnons and disorder of the spins are left out. They add to the resistivity and mix the two spins' currents, the more so the nearer the ordering temperature is, which isn't calculated here. Spin–orbit coupling, which mixes the spins, is left out too, and may matter with Ta.", "A magnet's phonons are interpolated plainly, with no correction from the mesh for the Fermi surface, which can put λ a fifth or more off.", "These numbers are for spins that are held in order, which can itself make directions differ. If the real crystal orders only below 300 K, or not at all, then at 300 K its current isn't polarised, and any disordered moments may scatter more than the phonons do.", "It's in PBEsol since we don't run r²SCAN's linear response on magnets.", "The remaining notes are on the crystal's structure and ground state.", "The magnetic orders were compared without spin–orbit coupling, which is strong on Ru, and can change which is lowest.", "r²SCAN can give a metal moments that are too large, or that the real one lacks, and can choose the wrong order."], "caution": "Some of these results are doubtful; see the notes after them.", "structure": {"cell": {"a": 6.149}, "sites": [["Ta", "4a", 0, 0, 0], ["Fe", "4b", 0.5, 0.5, 0.5], ["Ru", "8c", 0.25, 0.25, 0.25]], "relaxed_in": "r²SCAN", "starting_structure": "a calculated one from the Open Quantum Materials Database"}, "values": {"resistivity_300K_microohm_cm": 16, "current_weighted_mean_free_path_300K_nm": 12, "currents_spin_polarisation_towards_the_majority_percent": 29, "carriers_by_spin": {"majority": {"plasma_energy_eV": 3.0, "states_at_fermi_level_per_eV_per_atom": 0.15, "electron_phonon_coupling_lambda": 0.19, "transport_electron_phonon_coupling": 0.19}, "minority": {"plasma_energy_eV": 3.2, "states_at_fermi_level_per_eV_per_atom": 0.35, "electron_phonon_coupling_lambda": 0.4, "transport_electron_phonon_coupling": 0.42}}}, "ground_state": {"method": "r²SCAN", "program": "dft", "energy_above_hull_meV_per_atom": 0, "magnetic_order": "ferromagnetic"}, "notes_on_the_results": {"notes": ["The values aren't for the structure given, but for the one to which it relaxes again in PBEsol, where its volume is 2.2% smaller. The moments within its atoms' spheres are 10% below the ground state's, and its net moment is 4.55 μB per formula unit, against the ground state's 4.76.", "Any mean free path isn't scaled to the converged plasma energies, and its convergence wasn't checked. With an eighth of the points on the mesh for the Fermi surface, the resistivity differs by under 1%. For any spin that carries much of the current, the full mesh's density of states is within 3% of the converged one. The phonons' own mesh wasn't refined. The phonons were calculated directly at none of the wavevectors that would double the primitive cell, so an instability there could be missed."]}, "run_times": {"this_property": ["PBEsol single point (4 atoms, 6×6×6 k-mesh, spin-polarised): 4 s on 4 vCPUs (Intel Xeon).", "PBEsol relaxation, 2 runs (4 atoms, spin-polarised): 8 s (9×9×9 k-mesh, 5 steps) and 14 s (16×16×16 k-mesh, 4 steps) on 4 vCPUs (Intel Xeon).", "PBEsol DFPT electron–phonon coupling with its ground state and Boltzmann resistivity (4 atoms, 9×9×9 k-mesh, 3×3×3 q-mesh, 22×22×22 fine k- and q-mesh, spin-polarised): 11 min on 16 vCPUs (Intel Xeon).", "Together these used 3.0 vCPU-hours."]}}